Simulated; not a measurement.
{"formula": "Y2ScRhPd2Sn3", "space_group": "Amm2", "property": "plasma frequency and Fermi velocity", "method": {"name": "r²SCAN", "program": "The DFT code and BoltzTraP2 26.3.1", "known_error": "In our tests on 28 metals, its plasma frequencies missed the measured ones by 13% in the median and were mostly too high, most of all in the magnets Fe and FeSn, at 1.7 and 2.6 times the measured."}, "notes": ["BoltzTraP2 interpolated the bands from 483 irreducible k-points. The sums over the Fermi surface are at 300 K, without spin–orbit coupling. The plasma frequency is Drude's, unscreened. All electrons are taken to have one mean free path λ, which isn't calculated. Correlations that make electrons heavier are left out."], "values": {"plasma_frequency_eV": 3.08, "rms_fermi_velocity_1e5_m_per_s": 4.46, "resistivity_times_mean_free_path_1e-16_ohm_m2": 24.1, "lowest_plasma_frequency_eV": 1.84, "highest_plasma_frequency_eV": 4.64, "resistivity_times_mean_free_path_along_best_axis_1e-16_ohm_m2": 11.4, "resistivity_times_mean_free_path_along_worst_axis_1e-16_ohm_m2": 55.6}, "structure": {"cell": {"a": 3.727, "b": 13.151, "c": 7.597}, "sites": [["Y", "4d", 0, 0.1996, 0], ["Sc", "2a", 0, 0, 0.4054], ["Rh", "2a", 0, 0, 0.7955], ["Pd", "4e", 0.5, 0.1623, 0.3027], ["Sn", "2b", 0.5, 0, 0.0671], ["Sn", "4e", 0.5, 0.1294, 0.6653]], "relaxed_in": "r²SCAN", "starting_structure": "a calculated one from the Open Quantum Materials Database"}, "ground_state": {"method": "r²SCAN", "program": "dft", "energy_above_hull_meV_per_atom": 12, "magnetic_order": "none"}, "notes_on_the_results": {"notes": ["The plasma frequency is 4.64 eV along a, 1.87 along c and 1.84 along b, with a root mean square of 3.08. On their own k-mesh, these sums have 0.38 states per eV and atom at the Fermi level.", "The resistivity times λ is 11.4 × 10⁻¹⁶ Ω m² along a, 53.3 along b and 55.6 along c, with a harmonic mean of 24.1."]}, "run_times": {"this_property": ["r²SCAN single point with band energies (9 atoms, 256 k-points, bands at 78 k-points): 30 s on 4 vCPUs (AMD EPYC).", "r²SCAN single point with band energies, 4 runs (9 atoms, 256 k-points): from 14 s (bands at 195 k-points) to 27 s (bands at 320 k-points) on 16 vCPUs (AMD EPYC), summing to 92 s.", "BoltzTraP2, band interpolation and Boltzmann transport, 3 runs (9 atoms, 5 bands): from 5 s (78 irreducible k-points) to 6 s (483 irreducible k-points) on 4 vCPUs (AMD EPYC), summing to 16 s.", "Together these used 28 vCPU-minutes."]}}